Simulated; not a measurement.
{"formula": "GeO2", "space_group": "C2", "property": "second-order optical susceptibility", "method": {"name": "r²SCAN perturbation theory to third order, for the electrons at low frequency with the ions held", "program": "The DFT code, with our own scripts for the figures over directions", "known_error": "In our tests on 17 crystals with gaps over 1.5 eV in r²SCAN, a main entry was typically 15% from the one measured with infrared light and at worst 3 times it, in NaNO₂, and small entries were far rougher."}, "notes": ["The response has local fields but no excitons, and keeps r²SCAN's own gap, which is about 4.4 eV on its k-mesh, though a mesh can miss the band edges.", "d is half of χ⁽²⁾, in Voigt's notation with x along a, y along b and z normal to both. Symmetry, and Kleinman's at low frequency, gives the entries that aren't listed, and all change sign in the inverted crystal.", "A powder's d is Kurtz and Perry's root mean square over orientations, which ignores phase matching. The largest d is a size, without its sign.", "Miller's ratio is the powder's d over the cube of the mean linear susceptibility.", "The remaining notes are on the crystal's structure and ground state.", "The gap in r²SCAN is typically 20 to 30% too narrow, by our tests."], "values": {"powder_d_pm_per_V": 1.16, "largest_d_with_pump_and_harmonic_polarised_alike_pm_per_V": 1.8, "light_polarised_for_that_d": "at θ = 33° from z and φ = 105° from x", "d_pm_per_V": {"d23": 1.67, "d22": -1.15, "d16": -0.49, "d14": -0.37}, "refractive_indices_for_light_polarised": {"at θ = 50° from z and φ = 0° from x": 1.611, "along b": 1.613, "at θ = 40° from z and φ = 180° from x": 1.619}, "miller_ratio_pm_per_V": 0.279}, "measured": ["Measured on GeO2 (P3221): refractive index 1.695 (single crystal, at 589 nm, in the basal plane, polarizing microscope).", "Measured on GeO2 (α-quartz type, P3121): refractive index 1.695 (in the basal plane)."], "structure": {"cell": {"a": 5.175, "b": 8.785, "c": 8.563, "beta": 93.3}, "sites": [["Ge", "4c", 0.042, 0, 0.1875], ["Ge", "4c", 0.0474, 0.6654, 0.3148], ["O", "2a", 0, 0.0759, 0], ["O", "2b", 0, 0.7378, 0.5], ["O", "4c", 0.0485, 0.809, 0.8172], ["O", "4c", 0.1283, 0.1138, 0.6871], ["O", "4c", 0.1356, 0.505, 0.7393]], "relaxed_in": "r²SCAN", "starting_structure": "a calculated one from the Alexandria database"}, "ground_state": {"method": "r²SCAN", "program": "dft", "energy_above_hull_meV_per_atom": 82, "magnetic_order": "none"}, "notes_on_the_results": {"notes": ["The remaining notes are on the crystal's structure and ground state.", "The crystal lies 82 meV per atom above another structure of this formula, one from the Materials Project in space group P4_2/mnm."]}, "run_times": {"this_property": ["r²SCAN DFPT Raman tensors and χ⁽²⁾ with their ground state (12 atoms, 18 k-points, 75-point k-mesh for the density and further k-points of its own for the field's response): 45 s on 16 vCPUs (Intel Xeon)."]}}